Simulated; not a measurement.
{"formula": "MgZn7Se8", "space_group": "F-43m", "property": "a dopant's or impurity's charge states, levels and formation energy", "of": {"defect": "N on Se's site", "site": ["Se", "16e", 0.128, 0.128, 0.128]}, "series": ["Guests on Se's site in MgZn7Se8 (F-43m)", "N on Se's site in different crystals"], "results": {"r²SCAN": {"method": {"name": "r²SCAN supercell at one k-point, searched from several starting structures in PBEsol, corrected for its size, and set against HSE06's band edges, with the energies of the states that are stable or nearly so from a larger supercell of 128 atoms", "program": "VASP 6.6.1 for the supercells and the alignment of the band edges, and our DFT code for the host's permittivities, gap in HSE06 and competing phases, with our own scripts for the search, the relaxations and the size correction", "known_error": "As it's run here, 23 levels of single acceptors were 0.20 eV from measured ones on average, or 48% of their mean depth, and mostly too deep. It gave no value for 1 more, which may be the harder ones. The tests of the method as it's run here weren't blind: the calculation, and our rules for which values count, were refined after results on those cases had been seen, though nothing was fitted to them. With earlier builds and no larger supercell, a blind test missed our pass mark on 15 acceptors, whose depths were 0.20 eV from measured ones on average (75% of the mean depth), and mostly too large. Localised holes have come out as much as 0.8 eV too deep, which for Zn in Ga₂O₃ was 108% of the measured depth. Formation energies were checked only for 8 interstitial 3d metals in Si, and were 0.43 eV (16%) from measured ones on average, and mostly too low.", "formation_energies": "They are VASP's, all raised by 0.12 eV, which is our DFT code's difference from it on single points at a charge of −1, each with its own elements. That is because VASP's PAW files here are lighter."}, "values": {"host_band_gap_in_HSE06_eV": 2.5, "stable_charges": [0, -1], "further_charges_may_be_stable": true, "transition_levels": [{"charges": "0/-1", "rests_on": "the carrier's orbital in the distorted cell without it, which avoids self-interaction", "above_valence_band_eV": 0.16, "below_conduction_band_eV": 2.33}], "formation_energy_with_fermi_level_at_valence_band_top_eV": {"+2": 3.47, "+1": 3.04, "0": 2.73, "-1": 2.9}, "formation_energy_with_fermi_level_in_mid_gap_eV": 1.65, "growth_for_these_energies": {"favours_the_defect": "most", "chemical_potentials_from_elements_at_0_K_eV": {"N": -1.03, "Se": -1.7}, "in_equilibrium_with": ["the phases into which the crystal would decompose, in its place", "N₂ gas at 1000 K and 1 bar", "elemental Zn", "solid ZnSe from the Materials Project"]}, "unpaired_electrons": {"0": 1, "-1": 0}}, "bader_charges": {"method": "Bader's partition of r²SCAN's density in our DFT code, on VASP's structures and spins, in units of e. They are usually much smaller than formal charges.", "by_the_cell's_charge": {"−1": {"guest": -1.67, "atom_that_it_replaces": -1.04, "nearest_neighbours": [{"element": "Mg", "count": 1, "mean_charge": 1.66, "in_the_perfect_crystal": 1.64}, {"element": "Zn", "count": 3, "mean_charge": 0.93, "in_the_perfect_crystal": 0.84}]}}}, "second_code": {"method": "Our DFT code repeated the stable states in r²SCAN as single points on VASP's structures and spins, with its own PAW files and its own energies of the elements. It then searched each for a lower electronic state, with the spin free and the atoms held. The structures, the band edges, any change in a larger supercell and any hydrogen-like estimate are taken from the first calculation, so those aren't checked. For a localised carrier only the closed shell at its structure was repeated, since its energy is taken from that.", "levels_above_valence_band": {"(0/−1)": {"VASP_eV": 0.16, "dft_eV": 0.15, "difference_as_percent_of_the_gap": -0.6}}, "formation_energy_from_the_elements_in_mid_gap": {"VASP_eV": 2.2, "dft_eV": 2.32, "difference_as_percent": 5.3}, "search_by_charge": {"−1": "It found no state more than 0.05 eV lower."}}}, "HSE06": {"method": {"name": "HSE06 supercell at one k-point, with the atoms relaxed from where r²SCAN left them after a search in PBEsol, and corrected for its size, with r²SCAN's changes of energy in a larger supercell of 128 atoms", "program": "Our DFT code, after the semilocal runs in VASP 6.6.1, with our own scripts for the search, the relaxations and the size correction", "known_error": "As it's run here, 22 levels of single acceptors were 0.12 eV from measured ones on average, or 29% of their mean depth. It gave no value for 2 more, which may be the harder ones. The tests of the method as it's run here weren't blind: the calculation, and our rules for which values count, were refined after results on those cases had been seen, though nothing was fitted to them. It usually binds a localised hole less deeply than the study in r²SCAN does."}, "values": {"host_band_gap_eV": 2.5, "stable_charges": [0, -1], "further_charges_may_be_stable": true, "transition_levels": [{"charges": "0/-1", "rests_on": "a hydrogen-like model with r²SCAN's band mass", "above_valence_band_eV": 0.13, "below_conduction_band_eV": 2.37, "kind": "shallow acceptor"}]}}, "DD-RSH-CAM": {"method": {"name": "DD-RSH-CAM supercell at one k-point, with the atoms relaxed from where r²SCAN left them after a search in PBEsol, and corrected for its size, with r²SCAN's changes of energy in a larger supercell of 128 atoms", "program": "Our DFT code, after the semilocal runs in VASP 6.6.1, with our own scripts for the search, the relaxations and the size correction", "known_error": "As it's run here, 20 levels of single acceptors were 0.53 eV from measured ones on average, or 122% of their mean depth, and mostly too deep. We count that as a miss. It gave no value for 4 more, which may be the harder ones. The tests of the method as it's run here weren't blind: the calculation, and our rules for which values count, were refined after results on those cases had been seen, though nothing was fitted to them. Localised holes have come out over 1 eV too deep, which for Li in MgO is over 150% of the measured depth."}, "values": {"host_band_gap_eV": 3.2, "stable_charges": [2, 1, 0, -1], "further_charges_may_be_stable": true, "transition_levels": [{"charges": "+2/+1", "above_valence_band_eV": 0.1, "below_conduction_band_eV": 3.1}, {"charges": "+1/0", "above_valence_band_eV": 0.22, "below_conduction_band_eV": 2.98}, {"charges": "0/-1", "above_valence_band_eV": 0.4}]}}}, "formation_energy_from_the_elements_in_mid_gap": {"about": "The guest comes from its element at 0 K, and any atom that it replaces returns to its own, so no compound limits their chemical potentials. The Fermi level is in the middle of HSE06's gap, and each method has its own lowest charge there. The elements have r²SCAN's structures and magnetic orders in each method, but for weak moments and moves worth under 0.05 eV, and any change that r²SCAN found in a larger supercell is added in each. Unless it's noted otherwise, the r²SCAN and rev-vdW-DF2 values are VASP's, shifted by our DFT code's difference from it on single points in r²SCAN. The HSE06 value comes from the same code and supercells as its levels, with no dispersion forces. The rev-vdW-DF2 value comes from single points in VASP on r²SCAN's structures and spins, at each charge within 0.5 eV of the lowest in r²SCAN. HSE06's and rev-vdW-DF2's formation energies haven't been checked against measurements.", "r²SCAN": {"program": "VASP, shifted towards our DFT code", "charge": -1, "energy_eV": 2.32}, "HSE06": {"program": "our DFT code", "charge": -1, "energy_eV": 2.54, "by_charge_with_fermi_level_at_valence_band_top_eV": {"−1": 3.78}}, "rev-vdW-DF2": {"program": "VASP, shifted towards our DFT code", "charge": -1, "energy_eV": 1.86}, "agreement": {"on_the_sign": "they agree", "spread_eV": 0.68, "spread_as_percent_of_the_mean_size": 30}}, "explaining_quantities": {"about": "These are for the first supercell, and the charges that came out stable, except those whose energy is only an estimate. Each functional relaxes from the last one's structure, and stops once it's predicted to gain under 8 meV more (16 in r²SCAN, after its first step), so distances may be a few hundredths of an Å off its own minimum, or still the last one's. One k-point can split bonds that should be equal, by as much as 6% for a soft centre in a narrow gap, and so a splitting of that size doesn't show a real distortion. A guest's move off its site may be false too. Orbitals are Kohn–Sham ones at the supercell's one k-point, which misses the band edges, and count from that functional's own valence-band top with no correction for the cell's charge, so they aren't transition levels. The nearest atoms needn't all be bonded.", "host_band_edges_on_r²SCAN's_structure_with_the_mean_potentials_aligned": {"r²SCAN": {"valence_band_top_eV": 0.0, "conduction_band_bottom_eV": 1.95}, "HSE06": {"valence_band_top_eV": -0.34, "conduction_band_bottom_eV": 2.15}}, "host_static_permittivity_in_r²SCAN_principal_values": [9.2, 9.2, 9.2], "r²SCAN": {"moments_and_shares": "within VASP's atomic spheres", "nearest_atoms_of_the_replaced_atom_Å": {"Zn": [2.45, 2.45, 2.45], "Mg": [2.52]}, "by_charge": {"0": {"nearest_atoms_Å": {"Zn": [2.04, 2.04, 2.05], "Mg": [2.24]}, "guest_off_its_site_Å": 0.16, "largest_move_of_a_host_atom_Å": 0.44, "percent_of_the_trapped_carrier_on_the_guest": 42}, "-1": {"no_atom_moved_in_this_functional": true, "nearest_atoms_Å": {"Zn": [1.96, 1.96, 1.97], "Mg": [2.02]}, "guest_off_its_site_Å": 0.04, "largest_move_of_a_host_atom_Å": 0.51, "the_cell's_moment_μB": 0, "highest_filled_orbital": {"eV": -0.02, "percent_on_the_guest": 4}, "lowest_empty_orbital": {"eV": 2.77, "percent_on_the_guest": 3}}}}, "HSE06": {"moments_and_shares": "Hirshfeld's and Voronoi's, in our DFT code", "nearest_atoms_of_the_replaced_atom_Å": {"Zn": [2.45, 2.45, 2.45], "Mg": [2.52]}, "by_charge": {"-1": {"no_atom_moved_in_this_functional": true, "nearest_atoms_Å": {"Zn": [1.96, 1.96, 1.97], "Mg": [2.02]}, "guest_off_its_site_Å": 0.04, "largest_move_of_a_host_atom_Å": 0.51, "the_cell's_moment_μB": 0, "highest_filled_orbital": {"eV": -0.04, "percent_on_the_guest": 3}, "lowest_empty_orbital": {"eV": 3.33, "percent_on_the_guest": 2}}}}, "DD-RSH-CAM": {"moments_and_shares": "Hirshfeld's and Voronoi's, in our DFT code", "nearest_atoms_of_the_replaced_atom_Å": {"Zn": [2.45, 2.46, 2.46], "Mg": [2.51]}, "by_charge": {"+2": {"nearest_atoms_Å": {"Se": [1.83], "Zn": [2.05, 2.08], "Mg": [2.12]}, "guest_off_its_site_Å": 1.2, "largest_move_of_a_host_atom_Å": 1.23, "the_cell's_moment_μB": 1, "moment_on_the_guest_μB": 0.23, "highest_filled_orbital": {"eV": -0.14, "percent_on_the_guest": 3}, "lowest_empty_orbital": {"eV": 1.34, "percent_on_the_guest": 18}}, "+1": {"nearest_atoms_Å": {"Se": [1.97], "Zn": [2.0, 2.02], "Mg": [2.06]}, "guest_off_its_site_Å": 1.18, "largest_move_of_a_host_atom_Å": 1.01, "the_cell's_moment_μB": 0, "highest_filled_orbital": {"eV": -0.05, "percent_on_the_guest": 7}, "lowest_empty_orbital": {"eV": 3.39, "percent_on_the_guest": 11}}, "0": {"nearest_atoms_Å": {"Zn": [1.95, 1.96, 3.43], "Mg": [2.02]}, "guest_off_its_site_Å": 0.49, "largest_move_of_a_host_atom_Å": 0.49, "the_cell's_moment_μB": 1, "moment_on_the_guest_μB": 0.84, "highest_filled_orbital": {"eV": -0.11, "percent_on_the_guest": 2}, "lowest_empty_orbital": {"eV": 2.77, "percent_on_the_guest": 54}}, "-1": {"nearest_atoms_Å": {"Zn": [1.96, 1.96, 1.96], "Mg": [2.0]}, "guest_off_its_site_Å": 0.03, "largest_move_of_a_host_atom_Å": 0.51, "the_cell's_moment_μB": 0, "highest_filled_orbital": {"eV": -0.03, "percent_on_the_guest": 2}, "lowest_empty_orbital": {"eV": 4.02, "percent_on_the_guest": 2}}}}}, "structure": {"host": {"relaxed_in": "r²SCAN", "relaxed_by": "our DFT code", "cell": {"a": 11.404}, "sites": [["Mg", "4a", 0, 0, 0], ["Zn", "4b", 0.5, 0.5, 0.5], ["Zn", "24g", 0.0001, 0.25, 0.25], ["Se", "16e", 0.128, 0.128, 0.128], ["Se", "16e", 0.6251, 0.6251, 0.6251]], "starting_structure": "an ordered model of a disordered alloy, made by putting other elements into a structure from the Materials Project or the Crystallography Open Database and relaxing it with the learned potential PET-OMat"}, "defect_in_r²SCAN": {"supercell_vectors_Å": [[0.0, 11.404, 0.0], [-11.404, 0.0, 0.0], [0.0, 0.0, 11.404]], "the_16_nearest_atoms_from_the_guest_by_charge_Å": {"0": [["Zn", 1.1, 1.12, -1.3], ["Zn", 1.09, -1.34, 1.08], ["Zn", -1.37, 1.07, 1.09], ["Mg", -1.31, -1.3, -1.26], ["Se", -0.12, 2.6, 2.63], ["Se", 2.62, -0.12, 2.63], ["Se", 2.64, 2.64, -0.1], ["Se", 2.65, -0.1, -2.89], ["Se", -0.11, 2.66, -2.9], ["Se", 2.66, -2.92, -0.1], ["Se", -0.1, -2.92, 2.67], ["Se", -2.93, 2.66, -0.1], ["Se", -2.92, -0.12, 2.67], ["Se", -0.11, -2.92, -2.9], ["Se", -2.92, -0.12, -2.9], ["Se", -2.93, -2.93, -0.1]], "-1": [["Zn", -1.12, 1.12, 1.15], ["Zn", 1.16, -1.11, 1.13], ["Zn", 1.14, 1.15, -1.12], ["Mg", -1.16, -1.16, -1.17], ["Se", 0.0, 2.74, 2.74], ["Se", 2.75, 2.75, 0.0], ["Se", 2.75, -0.01, 2.75], ["Se", 0.02, -2.79, 2.76], ["Se", -2.79, 2.76, 0.01], ["Se", -2.79, 0.01, 2.77], ["Se", 0.01, 2.77, -2.79], ["Se", 2.77, -2.8, 0.01], ["Se", 2.77, 0.0, -2.8], ["Se", -2.82, -2.82, -0.03], ["Se", -2.82, -0.02, -2.83], ["Se", -0.02, -2.83, -2.83]]}}}, "notes": {"on all the methods": ["Charges from +3 to −1 were calculated, in a supercell of 64 atoms whose images lie 11.4 Å apart. There, at one mean-value k-point, away from Γ, VASP relaxed 72 defect structures with PBEsol, and then, with r²SCAN, the best at each charge that the defect held. A relaxation stops, often at its first step in the second functional, once it is predicted to gain under 4 meV more in the first or 8 meV in the second (16 after its first step), and that gain is counted. One that runs out of steps may have up to 50 meV left. The size correction (after Kumagai and Oba) uses a static permittivity of 9.2. Of the structures in PBEsol, 28 began from random distortions on the reported site, at charges of +1, 0 and −1, and 23 of these came to no usable end. Where PBEsol left other forms near the best there, the lowest few were relaxed in r²SCAN too. Last, seven in PBEsol began from the best structure of a nearby charge. That stage found no clearly lower state that is counted. Each of two sites of Se had its own search through the charges. The numbers here are for the site Se1, on which the defect costs least in r²SCAN, to within 0.05 eV, at a charge of 0.", "The levels on the other site are only for information, and are from r²SCAN's energies in the first supercell, counted from HSE06's valence-band top. On Se2 it costs 0.39 eV more in mid-gap, and has (0/−1) at 0.18 eV.", "Only the nearest neighbours are listed, so longer bonds may be left out.", "An element's sites are numbered in the order in which the structure lists them.", "Every value leaves out spin–orbit coupling, which in r²SCAN narrows the host's gap by 0.12 eV (6%).", "The host was relaxed with its symmetry kept. On a coarser k-mesh that both codes took, VASP's gap with the supercell's PAW files differs from our DFT code's in HSE06 by −0.019 eV (−0.7%), and in DD-RSH-CAM by −0.023 eV (−0.7%).", "DD-RSH-CAM's share of exact exchange comes from the electronic permittivity in r²SCAN, and wasn't made self-consistent. Fitted to the screening in the random-phase approximation on r²SCAN's bands, its inverse range is 1.22 Å⁻¹.", "The search can still miss a lower structure. In 91 settled defects of a random sample, twelve further random starting structures at each charge that they held lowered the least energy at some Fermi level by over 0.1 eV in 11, in r²SCAN's first supercell. The median of those falls was 0.4 eV (17% of the gap), and the largest 1.9 eV. Counting unstable charges too, 27 of 424 states fell by over 0.1 eV. This record's values include no such further random structures.", "To scale any error here, 0.1 eV is 4% of this crystal's gap in HSE06. The tests and other runs of ours that the methods' notes cite mostly used earlier builds of the programs."], "on r²SCAN": ["Aligned by the mean electrostatic potential, HSE06's valence-band top lies 0.34 eV below r²SCAN's, and its conduction-band bottom 0.20 eV above r²SCAN's, whose gap is 1.95 eV with the supercell's settings. Unless it is said below, a deep level stays put while those edges move, so its depth changes by that edge's shift.", "With r²SCAN, VASP also relaxed the states that are stable or nearly so in a larger supercell, of 128 atoms whose images lie 16.1 Å apart, and corrected them likewise. That changed their energies by +0.04 eV at +1, −0.08 eV at 0, −0.02 eV at 0 with the hole trapped and −0.01 eV at −1. The results include those changes, while the structures are the first cell's. Any other charge takes the change of the nearest one that was repeated without a trapped carrier. Counting from the valence-band top, the first cell alone gave (0/−1) at 0.16 eV.", "At the level (0/−1) the hole is localised on a single N (one with 1 Mg and 3 Zn neighbours), though it is at the point of spreading. Its energy is taken from the orbital that it empties, in the distorted cell with that orbital filled, since r²SCAN would spread it out, and moves with the valence-band top from r²SCAN to HSE06. It isn't known whether the defect can turn positive, since no starting structure put a second hole into the first one's distortion.", "At a charge of −1, it has 3 Zn at 1.96 Å and 1 Mg at 2.02 Å, where Se had 3 Zn at 2.45 Å and 1 Mg at 2.53 Å. At a charge of 0 the defect has the localised hole. 42% of its orbital is on one N, with 6% on one Se nearby. The N's 3 bonds to Zn, of 1.96 Å, lengthen by 0.08 Å, and its bond to Mg, of 2.02 Å, lengthens by 0.22 Å. The N moves 0.19 Å relative to those neighbours.", "At a charge of +1 it or the atoms near it can rearrange, but the best such structure that was found misses being stable by 0.31 eV where it comes nearest: it has 2 Zn at 2.01 Å, 1 Se at 2.00 Å and 1 Mg at 2.08 Å, where Se had 3 Zn at 2.45 Å and 1 Mg at 2.53 Å (of which 1 Zn is now 4.19 Å away), and lies 1.2 Å off the site, and one Se atom has moved 1.0 Å towards the defect's site.", "These energies put the crystal 8 meV per atom above its competing phases of other formulas, which is within the functional's error, so it is taken as level with them, which narrows the chemical potentials' range or fixes them.", "The following capture's numbers are only for information, and aren't settled, since the carrier is loosely trapped, and in an earlier test in GaN such a one's emission came out 0.8 eV too low, or 23% of its gap. At a charge of 0 the defect can capture an electron from the conduction-band bottom, which frees 2.33 eV. Its luminescence isn't settled, since its relaxation energy depends too much on the supercell, so these numbers are only for information. The atoms then move, by 2.4 amu^½ Å in mass-weighted distance, and give 0.35 eV to phonons, so the emission peaks at 1.99 eV. That relaxation includes its change of −0.24 eV from the first supercell to the larger one in r²SCAN. Of the first supercell's 0.59 eV, 0.09 eV is the correction for the cell's size, mostly for the ions' polarisation beyond it. The motion and its forces are only those within the cell. By the forces that set off that motion, the phonons' mean energy is 36 meV, and so the Huang–Rhys factor is 9.7. That makes the band 0.26 eV wide at half its height in the cold, and 0.34 eV at 300 K. The two states' parabolas cross 2.8 eV up, which is the classical barrier to capture without light. Any error in HSE06's gap passes into these energies.", "N₂ is taken as no richer than at 1000 K and 1 bar, and all else is at 0 K.", "At a charge of +2, where it isn't stable, the last carriers may be the band's own, which only so small a cell holds near the defect. At a charge of 0 the hole is no deeper than so loose a carrier can come out too deep, so it may not be localised at all. In GaN, two holes that spread as far over their neighbours as this one still came out about 0.2 eV too deep, or 6% of its gap, in the larger supercell. HSE06 often makes so wide a gap too narrow, by a few tenths of an eV or, in the widest, by over 2 eV, so levels may lie further from one edge or both than is given, and one just inside the true gap may be missed. The edges' error also passes into the formation energies of charged states, and of those with a shallow or localised carrier.", "The chemical potentials rest on energies at 0 K in r²SCAN, by our DFT code, of the elements, the host and any competing phases, each relaxed within its symmetry and searched for lower magnetic states in small cells. Those phases were picked from lists of known and predicted crystals by earlier calculations and learned potentials' estimates, so one may have been missed. Unmeasured cells that seem to be only the host with a little of the guest weren't counted."], "on HSE06": ["Our DFT code then relaxed the perfect cell and five of the defect's structures in HSE06, on the same lattice. The perfect cell's atoms hardly moved. The valence-band top and the gap of 2.50 eV are HSE06's by our DFT code for the crystal's own cell, whose atoms were relaxed likewise, but on a k-mesh and with its symmetry kept. That hardly changed the gap.", "At each structure's end our DFT code searched for a lower electronic state, with the net spin free. The atoms were held in that search, so it can miss a state that is lower only once they have moved. For the states that count it found none more than 0.03 eV lower.", "With r²SCAN, VASP also relaxed the states that are stable or nearly so in a larger supercell, of 128 atoms whose images lie 16.1 Å apart, and corrected them likewise. That changed their energies by +0.04 eV at +1, −0.02 eV at 0 and −0.01 eV at −1. HSE06 wasn't run in that cell, and its energies at those charges are given the same changes. Any other charge takes the change of the nearest one that was repeated without a trapped carrier. Where its own hole is spread and not trapped, that state takes the change of the one without it.", "As the Fermi level rises through the gap, the defect's charge goes from 0 to −1. (0/−1) is shallow: no deeper state of its hole was found, and a hydrogen-like model with a calculated band mass of 0.8 free-electron masses binds it by roughly 0.13 eV. No positive state was found to be stable in the gap (but no starting structure put a second hole into the first one's distortion).", "Counting from the valence-band top, the study from r²SCAN's energies, in the same gap, has (0/−1) at 0.16 eV. That study's energy at a charge of 0 isn't plain r²SCAN's, whose self-interaction tends to spread a carrier. The trapped hole's energy is taken from its orbital, as calculated in the same structure without that carrier.", "At a charge of −1, it has 3 Zn at 1.96 Å and 1 Mg at 2.02 Å, where Se had 3 Zn at 2.45 Å and 1 Mg at 2.53 Å.", "At a charge of +1 it can rearrange, but the best such structure that was found misses being stable by 0.08 eV where it comes nearest: it has 2 Zn at 1.99 to 2.02 Å, 1 Se at 1.99 Å and 1 Mg at 2.08 Å, where Se had 3 Zn at 2.45 Å and 1 Mg at 2.53 Å (of which 1 Zn is now 4.20 Å away), and lies 1.2 Å off the site, and one Se atom has moved 1.0 Å towards the defect's site.", "The defect's own relaxation in HSE06 gained 0.16 eV at +2, 0.02 eV at +1, 0.01 eV at 0 and 0.00 eV at −1.", "These further numbers aren't settled. Another state at a charge of 0 isn't counted, since some of the charge is in a band. If it is counted, then by HSE06's own states, at +2, +1, 0 and −1, (0/−1) lies 0.18 eV above the valence-band top. The energy of so spread a hole depends on the cell. At its one k-point, the perfect crystal's highest filled level lies 0.13 eV below the valence-band top, and the hole gains up to 0.09 eV by exchange with itself.", "A shallow level's depth isn't the hybrid's own, since the model takes the mass and permittivity that the study in r²SCAN used. HSE06 often makes so wide a gap too narrow, by a few tenths of an eV or, in the widest, by over 2 eV, so levels may lie further from one edge or both than is given, and one just inside the true gap may be missed."], "on DD-RSH-CAM": ["Our DFT code then relaxed the perfect cell and five of the defect's structures in DD-RSH-CAM, on the same lattice. The perfect cell's atoms moved by up to 0.01 Å, which gained 0.01 eV, and the defect's structures were given the same moves beforehand. The valence-band top and the gap of 3.20 eV are DD-RSH-CAM's by our DFT code for the crystal's own cell, whose atoms were relaxed likewise, but on a k-mesh and with its symmetry kept. That hardly changed the gap. DD-RSH-CAM's share of exact exchange falls from 100% at short range to 16% at long range, which is the inverse of the crystal's electronic permittivity, and is half way between at 0.4 Å.", "At each structure's end our DFT code searched for a lower electronic state, with the net spin free. The atoms were held in that search, so it can miss a state that is lower only once they have moved. For the states that count it found none more than 0.03 eV lower.", "With r²SCAN, VASP also relaxed the states that are stable or nearly so in a larger supercell, of 128 atoms whose images lie 16.1 Å apart, and corrected them likewise. That changed their energies by +0.04 eV at +1, −0.02 eV at 0 and −0.01 eV at −1. DD-RSH-CAM wasn't run in that cell, and its energies at those charges are given the same changes. Any other charge takes the change of the nearest one that was repeated without a trapped carrier. Where its own hole is spread and not trapped, that state takes the change of the one without it.", "As the Fermi level rises through the gap, the defect's charge goes from +2 to +1, then 0, then −1. (+2/+1) lies 0.10 eV above the valence-band top and 3.10 eV below the conduction-band bottom. (+1/0) lies 0.22 eV above the valence-band top and 2.98 eV below the conduction-band bottom. (0/−1) lies 0.40 eV above the valence-band top and 2.80 eV below the conduction-band bottom.", "Counting from the valence-band top, the study from r²SCAN's energies, in HSE06's gap of 2.5 eV, has (0/−1) at 0.16 eV. That puts (0/−1) 2.33 eV below HSE06's conduction-band bottom. That study's energy at a charge of 0 isn't plain r²SCAN's, whose self-interaction tends to spread a carrier. The trapped hole's energy is taken from its orbital, as calculated in the same structure without that carrier.", "At a charge of −1, it has 3 Zn at 1.96 Å and 1 Mg at 2.00 Å, where Se had 3 Zn at 2.45 Å and 1 Mg at 2.52 Å. At a charge of 0, with one unpaired electron and 83% of the atoms' spin on one N, it has 2 Zn at 1.96 Å and 1 Mg at 2.02 Å, where Se had 3 Zn at 2.45 Å and 1 Mg at 2.52 Å (of which 1 Zn is now 3.43 Å away), and lies 0.5 Å off the site. At a charge of +1, it has 1 Se at 1.97 Å, 2 Zn at 2.00 to 2.02 Å and 1 Mg at 2.06 Å, where Se had 3 Zn at 2.45 Å and 1 Mg at 2.52 Å (of which 1 Zn is now 4.16 Å away), and lies 1.2 Å off the site, and one Se atom has moved 1.0 Å towards the defect's site. At a charge of +2, with one unpaired electron and 73% of the atoms' spin on one Se and one N, it has 1 Se at 1.83 Å, 2 Zn at 2.05 to 2.08 Å and 1 Mg at 2.12 Å, where Se had 3 Zn at 2.45 Å and 1 Mg at 2.52 Å (of which 1 Zn is now 4.23 Å away), and lies 1.2 Å off the site, and one Se atom has moved 1.2 Å towards the defect's site.", "The defect's own relaxation in DD-RSH-CAM gained 0.25 eV at +2, 0.04 eV at +1, 0.02 eV at 0 and 0.01 eV at −1.", "At a charge of 0 the defect can capture an electron from the conduction-band bottom, which frees 2.80 eV. Of that relaxation, 0.11 eV is the correction for the cell's size, mostly for the ions' polarisation beyond it. The motion and its forces are only those within the cell. By the forces that set off that motion, the phonons' mean energy is 16 meV, and so the Huang–Rhys factor is 137. That makes the band 0.43 eV wide at half its height in the cold, and 0.79 eV at 300 K. The two states' parabolas cross 0.05 eV up, which is the classical barrier to capture without light. Any error in DD-RSH-CAM's gap passes into these energies. Stiff modes rule the phonons' mean energy, so the Huang–Rhys factor is a lower bound. By these energies so much of what the capture frees goes to phonons that it would hardly give light, so its peak and width are only for information. This hybrid's light, as it's calculated here, wasn't checked against measurement.", "That near the valence-band top, and at so high a charge, (+2/+1) may not lie in the gap at all, given the error of the correction for the cell's size.", "No starting structure put a second hole into the first one's distortion, so a state with two may lie lower than any here, which would deepen its level or add one.", "The charges +1 and 0 are stable by 0.09 eV at most, which is within this method's error, so they may not all be stable.", "The search can miss holes that are trapped on separate anions, and the hybrid was given a further start for them only where its notes say so, on one choice of atoms. So a state with several holes may lie lower than any here, by some tenths of an eV or more, which would move or add levels on the valence band's side."]}, "run_times": ["HSE06 single point, with a search for lower states, in our DFT code (64 atoms): 1,283 s on 8 vCPUs (Intel Xeon).", "HSE06 relaxation, with a search for lower states, in our DFT code, 6 runs (64 atoms): 327 to 7,613 s each on 8 vCPUs (AMD EPYC, Intel Xeon).", "HSE06 band edges of the host in our DFT code, 2 runs (16 atoms): 83 to 148 s each on 16 vCPUs (AMD EPYC, Intel Xeon).", "HSE06 relaxation of the host's own cell in our DFT code (16 atoms): 105 s on 8 vCPUs (Intel Xeon).", "DD-RSH-CAM single point, with a search for lower states, in our DFT code, 2 runs (64 atoms): 552 to 806 s each on 8 vCPUs (AMD EPYC, Intel Xeon).", "DD-RSH-CAM relaxation, with a search for lower states, in our DFT code, 6 runs (64 atoms): 449 to 5,192 s each on 8 vCPUs (AMD EPYC, Intel Xeon).", "DD-RSH-CAM band edges of the host in our DFT code, 2 runs (16 atoms): 98 to 236 s each on 16 vCPUs (AMD EPYC).", "DD-RSH-CAM relaxation of the host's own cell in our DFT code (16 atoms): 224 s on 8 vCPUs (Intel Xeon).", "HSE06 single point of a reference in our DFT code, 2 runs (2 to 3 atoms): 8 to 26 s each on 8 vCPUs (AMD EPYC).", "r²SCAN single point, with a search for lower states, in our DFT code, 3 runs (64 atoms): 186 to 197 s each on 8 vCPUs (Intel Xeon).", "r²SCAN single point of a reference in our DFT code, 2 runs (2 to 3 atoms): 3 to 4 s each on 8 vCPUs (AMD EPYC)."]}